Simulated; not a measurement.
{"formula": "YRh2Si2", "space_group": "I4/mmm", "property": "optical response and colour of a metal", "method": {"name": "r²SCAN", "program": "dft", "known_error": "In our tests on 21 metals, its reflectance near 633 nm missed the measured one by 4 percentage points in the median, but by 19 to 28 in copper, TiN and AuAl₂, and in an earlier test by 38 in VN."}, "notes": ["The spectrum is that of independent particles, without local fields or spin–orbit coupling. The free electrons' damping isn't calculated, but taken as 0.1 eV. The transitions between bands are smeared by 0.1 eV, and their lifetimes, which would smooth peaks and dips, are left out.", "A reflectance is a flat surface's at normal incidence, and the colour is that of its mirror reflection in daylight. They and ε are means over polarisations. The film is free-standing and has that mean ε, and the sunlight is AM1.5G. The sphere is far smaller than the wavelength, and a value for a range is a mean over photon energy.", "The lowest plasmon is taken as the first energy at which ε₁ rises through zero with an ε₂ under 2, or under 5 if that zero is sharp. The strongest peak of energy loss can lie far higher. Over 8 eV ε₁ often grazes zero, so the plasmon can be many eV wide, and another zero could have counted. Its energy hasn't been tested against measurement."], "structure": {"cell": {"a": 4.041, "c": 9.949}, "sites": [["Y", "2a", 0, 0, 0], ["Rh", "4d", 0, 0.5, 0.25], ["Si", "4e", 0, 0, 0.3773]], "relaxed_in": "r²SCAN", "starting_structure": "a calculated one from the Materials Project"}, "values": {"unscreened_plasma_energy_of_free_electrons_eV": 4.32, "least_unscreened_plasma_energy_over_polarisations_eV": 3.72, "polarisation_of_plasmon_and_onset": "along c", "interband_onset_eV": null, "reflectance_percent": {"450 nm": 39, "550 nm": 55, "633 nm": 56, "650 nm": 57}, "permittivity_at_633_nm": {"ε1": -2.5, "ε2": 17}, "interband_ε2": {"0.5 eV": 43, "0.75 eV": 38, "1 eV": 36, "1.25 eV": 24, "1.5 eV": 21, "2 eV": 17, "3 eV": 9.7, "5 eV": 6.9}, "plasmonic_quality_−ε1/ε2_at_633_nm": 0.15, "colour_CIELAB": {"L*": 79, "a*": -5, "b*": 14, "C*": 15}, "sunlight_absorbed_by_an_opaque_piece_percent": 42, "daylight_through_a_10_nm_film_percent": 30, "absorption_of_a_small_sphere_in_water_um2_per_um3": {"400 to 700 nm": 22, "700 to 1350 nm": 4.9}, "mean_interband_ε2_from_800_to_2500_nm": 32}, "ground_state": {"method": "r²SCAN", "program": "dft", "energy_above_hull_meV_per_atom": 0, "magnetic_order": "none"}, "notes_on_the_results": {"notes": ["The free electrons' plasma energy is 4.32 eV (3.7 across c and 5.3 along c). The plasmon is given for light polarised along c, where the crystal conducts best. That polarisation's ε₁ first rises through zero at 2.76 eV, but with an ε₂ of 4.1 that is too damped to count as a plasmon. With such a loss a zero counts only if its width is under a fifth of its energy, and this one's is 0.55 eV. The lowest zero that is sharp, or has little loss, is the plasmon at 16.94 eV.", "For light polarised along c, the ε₂ of the transitions between bands is already over 1 at 0.3 eV, the lowest energy that is looked at, so no onset is given. A clear window, in which it stays under 1 just above the plasmon, is looked for only where the plasmon lies under 5 eV.", "At 633 nm, depending on the polarisation, it reflects 55% across c and 60% along c, a contrast of 5 points.", "Between 0.5 and 5 eV, a small sphere of it in water absorbs with its most prominent peak at 2.60 eV, where its cross-section for each volume is 35 μm² per μm³ and ε is −2.8 + 4.2i for the polarisation that absorbs most. By 5 eV that cross-section has risen further, to 52. The sphere's plasmon needs ε₁ near −3.5 and a small ε₂.", "From 0.65 eV to 1.88 eV, ε₁ is negative for one polarisation and positive for another, and that is the widest of several such stretches. But to count as hyperbolic it has to be larger in size than ε₂ in both, and no such range is 0.05 eV wide. Within that stretch it comes nearest at 0.86 eV, where ε is 12 + 31i across c and −46 + 62i along c."]}, "run_times": {"this_property": ["r²SCAN single point with independent-particle optics (5 atoms, 864 k-points, 40 empty bands): 5.5 min on 4 vCPUs (Intel Xeon)."]}}